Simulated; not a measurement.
{"material": "rutile TiO₂ with 2 Al for Ti and 1 O vacancy in 16 formula units, in the lowest arrangement found, as a (101) film clamped to the lattice of IrO₂", "wanted": "its permittivity, soft modes and gap, as a capacitor's dielectric", "series": ["rutile TiO₂ with 2 Al for Ti and 1 O vacancy in 16 formula units, in the lowest arrangement found, as a (hkl) film clamped to the lattice of IrO₂: the film's plane changes", "rutile TiO₂ with 2 Al for Ti and 1 O vacancy in 16 formula units, in the lowest arrangement found, as a (101) film clamped to the lattice of an electrode: the electrode changes", "rutile TiO₂ with 2 Al for Ti and 1 O vacancy in 16 formula units, in the lowest arrangement found, as a (101) film strained towards the lattice of IrO₂: the share of the misfit changes", "rutile TiO₂ with n times 2 Al for Ti and 1 O vacancy, in the lowest arrangement found, as a (101) film clamped to the lattice of IrO₂: the share changes"], "method": "Plane-wave PAW DFT in VASP 6.6.1 (a patched build, r10), at 0 K and without spin, in a neutral periodic cell, Ti₁₄Al₂O₃₁. It has a cutoff of 600 eV, mostly the GW potentials, a correction for Pulay stress, and 8 k-points, moved a quarter of a step off Γ. The learned potential PET-MAD relaxed all 44 distinct arrangements of the added and missing atoms, and the film keeps the stress-free cell's. It then searched for distortions from 33 shaken starts, and PBEsol relaxed its lowest 2 minima and went on from the lowest. The arrangements had two searches, of which the second and longer favoured symmetric ones, and replaced the first only if PBEsol put it 3 meV per formula unit lower. Each functional relaxed the atoms and the lattice itself, and went on downhill wherever a vibration at Γ was unstable, alone or with a strain, whose stiffness was taken from the learned potential. So only distortions with this cell's period were tried. The film is a bulk cell with no surfaces, which can stretch and shear out of its plane. Its strain is counted from the stress-free cell's lattice in the same functional, with the shear that its dopants' order gives it, and is positive in tension. The electrode gives only its lattice, which is relaxed in that functional without spin. The misfit is between the two crystals' lattices, each averaged to its ideal phase's symmetry. Force constants are by central differences: along all 138 directions in PBEsol, and along the soft and polar ones (17 in r²SCAN+rVV10 and 16 in the LDA) in the others, with PBEsol's between the rest. Optical permittivities and Born charges are by perturbation theory, which VASP doesn't have for meta-GGAs. So each permittivity that is labelled r²SCAN+rVV10 has that functional's structure and forces, but PBEsol's optical part and Born charges on that structure. For fields of 1 MV/cm, the atoms are relaxed at fixed strain under the field's forces on their zero-field Born charges, with the symmetry that the field leaves. Gaps are on a finer mesh through Γ. A hybrid's is for the r²SCAN+rVV10 structure, as PBEsol's gap there plus the hybrid's change from it on a coarse mesh. The dielectric-dependent hybrid is PBE0 with its share of exact exchange set to 1 over PBEsol's mean optical permittivity there.", "definitions": "Permittivities are relative and at fixed strain, for one domain with classical ions at 0 K, and have no part from moving walls, hopping defects or carriers. a, b and c are the conventional axes of the ideal rutile structure, as this cell deforms them. Where it shears them, values along a, b and c are along the three perpendicular directions that lie nearest to them. A mean is a third of the trace. A numerical range is for every force constant being 0.1 eV/Å² stiffer or softer, and a permittivity is given as over a value where a direction that carries a dipole is too flat to resolve. The permittivity between two fields is the change in electric displacement over the change in field, each applied to the relaxed cell. An axis's soft mode is the lowest transverse vibration that gives at least a tenth of the ions' permittivity along it, or else the one that gives most. Where several give about a tenth, a slight change in the forces can change which that is. Even with no strain, a film's plane can split equal vibrations, and so their share. A negative frequency is an imaginary one. A polar distortion is one that allows a polarisation which the ions on their ideal sites wouldn't, and may be only a dopant's off-centring. Shifts are from the nearest ideal sites, less the anions' mean shift. Their polarisation has no part from the electrons, and includes that of the atoms that move around a dopant or vacancy, which isn't ferroelectricity. Space groups hold within 0.012 Å, and coordinations are Hoppe's effective ones. A cell's framework is the bonds of the cations on Ti's sites, up to 1.3 times each one's mean length. The cell counts as its phase while it keeps most of the ideal framework's bonds, gains few others, and keeps roughly its shape, so it may be tilted, distorted, or rebuilt around a dopant.", "known_errors": ["Against measurements, where the first method is judged by marks that were set beforehand. In these checks alone, a cell with any polar distortion counts as having a 1/ε of 0, since none of the measured crystals is ferroelectric.", "1/ε of rutile, anatase, SnO₂ and GeO₂ at room temperature, in r²SCAN+rVV10, PBEsol and the LDA: 7 values are off by a mean 27%, 31% and 21%, or with signs −23%, −31% and −19% (mark 20%). That misses.", "1/ε of rutile, titanates and BaZrO₃ under 50 K, in r²SCAN+rVV10, PBEsol and the LDA: 6 values are off by a mean 32%, 49% and 31%, or with signs −27%, −49% and −2.7% (mark 20%). That misses.", "1/ε between undoped oxides or their axes, in r²SCAN+rVV10, PBEsol and the LDA: 20 changes are off by 23%, 24% and 26% of their mean size (mark 50%); the sign is right in 20, 20 and 20 of 20 (mark 80%). That passes. Scored again afterwards, with each polar cell's own permittivity: 20 changes are off by 24%, 26% and 26% of their mean size; the sign is right in 20, 19 and 20 of 20.", "1/ε with doping or alloying, in rutile, perovskites and MgO, where Al in rutile has only a sign, in r²SCAN+rVV10, PBEsol and the LDA: 7 changes are off by 132%, 122% and 136% of their mean size (mark 50%); the sign is right in 8, 5 and 7 of 10 (mark 80%). That misses. Scored again afterwards, with each polar cell's own permittivity: 7 changes are off by 62%, 72% and 63% of their mean size; the sign is right in 8, 6 and 7 of 10.", "Anatase's soft mode under strain, with no measurement on strained rutile, in r²SCAN+rVV10, PBEsol and the LDA: 3 changes are off by 113%, 121% and 62% of their mean size (mark 50%); the sign is right in 3, 3 and 3 of 3 (mark 100%). That misses.", "SrTiO₃'s permittivity between ±1 MV/cm at room temperature, from a fit that is probably extrapolated, and which of two directions in rutile a field lowers more, in r²SCAN+rVV10, PBEsol and the LDA: 1 value is off by 39%, 54% and 17%, or with signs 39%, 54% and 17% (mark 30%); the sign is right in 1, 1 and 1 of 1 (mark 100%). That misses.", "Undoped oxides' soft modes at room temperature, in r²SCAN+rVV10, PBEsol and the LDA: 11 values are off by a mean 17%, 27% and 15%, or with signs −14%, −27% and −9% (mark 15%). That misses.", "Lattice constants from rutile to RuO₂, IrO₂ and SnO₂, in r²SCAN+rVV10, PBEsol and the LDA: 6 changes are off by 10%, 17% and 16% of their mean size (mark 20%); the sign is right in 6, 6 and 6 of 6 (mark 100%). That passes.", "Undoped oxides' lattice constants at room temperature, in r²SCAN+rVV10, PBEsol and the LDA: 12 values are off by a mean 0.2%, 0.3% and 1.2%, or with signs −0.2%, −0.3% and −1.2% (mark 0.5%). That passes.", "Undoped oxides' optical permittivity, which for the first method is PBEsol's on its structure, in r²SCAN+rVV10, PBEsol and the LDA: 7 values are off by a mean 15%, 16% and 15%, or with signs 15%, 16% and 15% (mark 10%). That misses.", "Undoped oxides' gaps, mostly optical ones, in HSE06, the dielectric-dependent hybrid, r²SCAN+rVV10, PBEsol and the LDA: 18 values are off by a mean 8%, 6%, 29%, 42% and 40%, or with signs −2.6%, 3.0%, −29%, −42% and −40% (mark 10%); 11 changes are off by 38%, 20%, 38%, 48% and 43% of their mean size (mark 50%); the sign is right in 10, 11, 10, 9 and 10 of 11 (mark 80%). That passes.", "Undoped rutile TiO₂ is much too soft here. Its permittivity in r²SCAN+rVV10 is about 270 along a and 440 along c, against a measured 90 and 167 at room temperature, and 115 and 251 at 4 K (Samara and Peercy). So it probably turns polar too readily with strain or dopants. In PBEsol even the stress-free crystal distorts, by its vibration at (½, ½, ¼), which the real one doesn't.", "A ferroelectric cell's permittivity is that of one frozen domain. So a dopant or strain that makes it more polar can lower it here, and yet raise it at room temperature, by bringing the Curie point nearer. No such permittivity has a check against measurements.", "A finer k-mesh moved a soft mode's force constant by up to 0.1 eV/Å² in rutile, anatase and SrTiO₃, which is about 3% of a permittivity of 100, and 30% of one of 1,000. Equivalent axes can differ by as much. Four cases were repeated whole on finer meshes, which moved their gaps by under 1%.", "In the first 63 repeats in Quantum ESPRESSO, with other potentials, PBEsol's 1/ε differed by a median 3%. Soft crystals differed more: KTaO₃'s permittivity was about 330 here and 2,500 there, and BaO's 109 and 75.", "A doped cell is one arrangement, and not an average over them. So the arrangement, and the cell's shape, can decide the sign of a change, and of a trend with the share.", "The learned potential slightly favours polar forms. Of the first 135 cells that were searched again from another seed, two ended lower, by 1 and 4 meV per formula unit. "], "doubts": ["Some of these results are doubtful; see the notes after them."], "static_permittivity_normal_to_the_film": {"r²SCAN+rVV10": 444, "PBEsol": 426, "LDA": 272}, "static_permittivity_along_a_b_c": {"r²SCAN+rVV10": [91.3, 77.4, 580], "PBEsol": [113, 91.7, 560], "LDA": [80.7, 67.4, 348]}, "mean_static_permittivity": {"r²SCAN+rVV10": 251, "PBEsol": 254, "LDA": 165}, "principal_static_permittivities": {"r²SCAN+rVV10": [60.5, 108, 580], "PBEsol": [68.2, 136, 560], "LDA": [57.7, 90.3, 348]}, "optical_permittivity_along_a_b_c": {"PBEsol on the r²SCAN+rVV10 structure": [6.36, 6.17, 7.69], "PBEsol": [6.33, 6.13, 7.63], "LDA": [6.4, 6.21, 7.72]}, "normal to the film": {"static_permittivity's_numerical_range": {"r²SCAN+rVV10": [350, 630], "PBEsol": [349, 560], "LDA": [241, 316]}, "permittivity_between_fields_of_±1_MV_per_cm": {"r²SCAN+rVV10": 180, "PBEsol": 227, "LDA": 167}, "polarisation_gained_in_each_field_uC_per_cm2": {"r²SCAN+rVV10": [16.25, 15.4], "PBEsol": [26.95, 13.03], "LDA": [14.89, 14.57]}, "energy_stored_in_each_field_J_per_cm3": {"r²SCAN+rVV10": [6.14, 5.86], "PBEsol": [5.27, 5.14], "LDA": [6.17, 6.03]}}, "soft_mode_along_a_b_c_per_cm": {"r²SCAN+rVV10": [85, 85, 43], "PBEsol": [76, 76, 50], "LDA": [88, 88, 61]}, "its_share_of_the_ions'_permittivity": {"r²SCAN+rVV10": [0.43, 0.36, 0.75], "PBEsol": [0.51, 0.4, 0.8], "LDA": [0.37, 0.26, 0.62]}, "the_cell's_lowest_and_highest_optical_vibration_per_cm": {"PBEsol": [50, 888]}, "gap_eV": {"r²SCAN+rVV10": 2.35, "PBEsol": 2.01, "LDA": 1.98, "HSE06": 3.55, "dielectric-dependent hybrid": 3.34}, "dielectric-dependent_hybrid's_share_of_exact_exchange": 0.148, "space_group": {"r²SCAN+rVV10": "Cm, whose arrangement is itself polar", "PBEsol": "P1, whose arrangement is itself polar", "LDA": "Cm, whose arrangement is itself polar"}, "a_b_c_A": {"r²SCAN+rVV10": [4.619, 4.474, 2.949], "PBEsol": [4.627, 4.473, 2.942], "LDA": [4.59, 4.44, 2.92]}, "angles_deg": {"r²SCAN+rVV10": [90.0, 90.0, 89.0], "PBEsol": [90.0, 89.8, 88.9], "LDA": [90.0, 89.9, 89.0]}, "volume_per_formula_unit_A3": {"r²SCAN+rVV10": 30.46, "PBEsol": 30.44, "LDA": 29.75}, "mean_polar_shift_of_Ti_along_a_b_c_A": {"r²SCAN+rVV10": [0.035, 0.033, 0.0], "PBEsol": [0.036, 0.033, -0.022], "LDA": [0.035, 0.033, 0.0]}, "polarisation_of_the_ions'_shifts_by_formal_charges_uC_per_cm2": {"r²SCAN+rVV10": 7.8, "PBEsol": 8.9, "LDA": 7.9}, "as_a_film": {"normal_along_a_b_c": [0.54, 0.0, 0.84], "electrode's_a_c_A": {"r²SCAN+rVV10": [4.474, 3.161], "PBEsol": [4.472, 3.154], "LDA": [4.44, 3.14]}, "strain_of_a_c_that_sets_the_plane_percent": {"r²SCAN+rVV10": [-2.07, 7.48], "PBEsol": [-2.35, 7.56], "LDA": [-2.13, 7.81]}, "mean_stress_in_the_plane_GPa": {"r²SCAN+rVV10": -1.7, "PBEsol": -2.3, "LDA": -1.6}, "energy_over_the_stress-free_cell_meV_per_formula_unit": {"r²SCAN+rVV10": 6.0, "PBEsol": 7.6, "LDA": 5.8}}, "what_explains_them_in_r²SCAN+rVV10": {"by_element": {"Al": {"mean_bond_A": 1.898, "shortest_bond_A": 1.865, "coordination": 6.0, "largest_shift_A": 0.07, "mean_PBEsol_born_charge_along_a_b_c_e": [3.96, 3.87, 3.46]}, "Ti": {"mean_bond_A": 1.934, "shortest_bond_A": 1.755, "coordination": 5.6, "largest_shift_A": 0.39, "mean_PBEsol_born_charge_along_a_b_c_e": [5.65, 5.41, 7.11]}, "O": {"largest_shift_A": 0.19, "mean_PBEsol_born_charge_along_a_b_c_e": [-2.81, -2.69, -3.44]}}, "framework's_bonds": {"ideal": 93, "lost": 0, "new": 0}, "cations_on_the_sites_beside_each_anion_vacancy": ["Ti Ti Ti"], "valence_edge": {"over_the_mean_potential_at_the_oxygen_cores_eV": 122.72, "elements'_shares": {"O": 0.98}}, "conduction_edge": {"over_the_mean_potential_at_the_oxygen_cores_eV": 125.07, "elements'_shares": {"Ti": 0.95, "O": 0.05}}}, "changes": {"from": "rutile TiO₂ with 2 Al for Ti and 1 O vacancy in 16 formula units, in the lowest arrangement found, as a (101) film at 0% biaxial strain", "1000 over the static permittivity normal to the film": {"r²SCAN+rVV10": 0.8, "PBEsol": -1.7, "LDA": 0.7, "methods_agree_on_the_sign": "no"}, "1000 over the mean static permittivity": {"r²SCAN+rVV10": 1.3, "PBEsol": -1.9, "LDA": 0.9, "methods_agree_on_the_sign": "no"}, "the permittivity between fields of ±1 MV/cm normal to the film": {"r²SCAN+rVV10": -7.0, "PBEsol": -8.0, "LDA": -8.0, "methods_agree_on_the_sign": "yes"}, "the gap, in eV": {"r²SCAN+rVV10": 0.04, "PBEsol": 0.0, "LDA": 0.05, "HSE06": 0.04, "dielectric-dependent hybrid": 0.04, "methods_agree_on_the_sign": "too close to tell"}}, "r²SCAN+rVV10_structure": {"cell_A": [[4.936, 4.51, 5.675], [4.376, 4.518, -6.106], [-4.851, 4.438, -5.675]], "fractional_positions": {"Al": "0.1233 0.3665 0.9991; 0.3656 0.1242 0.9991", "Ti": "0.0089 0.0090 0.0000; 0.1214 0.8740 0.4966; 0.0010 0.4918 0.5093; 0.3706 0.6248 0.4966; 0.2462 0.2471 0.4998; 0.6242 0.3707 0.5035; 0.4901 0.0029 0.4873; 0.8741 0.1208 0.5034; 0.2701 0.7619 0.9991; 0.6318 0.9165 0.0011; 0.4743 0.4715 0.0027; 0.9176 0.6308 0.0011; 0.7610 0.2710 0.9992; 0.7468 0.7465 0.4998", "O": "0.0986 0.0925 0.5066; 0.2247 0.2768 0.6988; 0.4751 0.0231 0.7013; 0.0153 0.4702 0.2965; 0.1200 0.5856 0.0064; 0.2694 0.2196 0.3000; 0.1462 0.1530 0.9933; 0.3409 0.3337 0.0072; 0.5920 0.1136 0.0065; 0.0239 0.9634 0.8062; 0.2889 0.7194 0.8073; 0.1476 0.6526 0.4949; 0.3447 0.8466 0.4981; 0.5266 0.4816 0.8073; 0.2246 0.7765 0.1937; 0.3966 0.4033 0.4941; 0.5991 0.5920 0.5066; 0.7696 0.2177 0.8062; 0.4865 0.5319 0.1944; 0.6456 0.1545 0.4910; 0.8525 0.3378 0.5148; 0.7264 0.2921 0.1944; 0.9704 0.0308 0.1937; 0.7245 0.7738 0.7012; 0.9756 0.5259 0.6987; 0.5195 0.9694 0.3000; 0.4006 0.9139 0.9929; 0.7667 0.7188 0.2965; 0.8440 0.8374 0.0066; 0.9068 0.4077 0.9929; 0.8975 0.9025 0.4941"}}, "notes_on_the_results": {"doubts": ["In r²SCAN+rVV10 and PBEsol a vibration that carries a dipole is so soft that the static permittivity normal to the film is uncertain by more than 20%.", "The functionals end in different space groups, which adds to their differences.", "The dopants have one of several orientations to the film, the same at every strain. In the stress-free cell, PBEsol's permittivity is 254 normal to this plane, and 218 to 254 over the planes that are equivalent without dopants or distortions.", "In PBEsol a field of 1 MV/cm seems to switch the cell to another polarisation or form, which may even lie slightly lower, so the permittivity between the fields includes that jump, and may not be reversible.", "In r²SCAN+rVV10, PBEsol and the LDA the cell is polar, so its permittivity may be a frozen ferroelectric's, and far from that at room temperature."]}, "run_times": ["a search with the learned potential PET-MAD, 3 runs (12 to 47 atoms): 35 to 302 s each on 16 vCPUs (AMD EPYC).", "a search with the learned potential PET-MAD (47 atoms): 489 s on 32 vCPUs (AMD EPYC).", "PBEsol relaxation in VASP, 8 runs (47 atoms): 439 to 1,021 s each on 32 vCPUs (AMD EPYC, Intel Xeon).", "PBEsol forces on displaced atoms in VASP, 36 runs (47 atoms): 895 to 2,749 s each on 32 vCPUs (AMD EPYC, Intel Xeon).", "PBEsol relaxation in VASP (12 atoms): 243 s on 16 vCPUs (AMD EPYC).", "r²SCAN+rVV10 relaxation in VASP, 4 runs (47 atoms): 1,351 to 1,825 s each on 32 vCPUs (AMD EPYC).", "PBEsol permittivity and Born charges by perturbation theory in VASP, 3 runs (47 atoms): 2,676 to 4,740 s each on 32 vCPUs (AMD EPYC).", "r²SCAN+rVV10 forces on displaced atoms in VASP, 16 runs (47 atoms): 869 to 1,734 s each on 32 vCPUs (AMD EPYC, Intel Xeon).", "r²SCAN+rVV10 relaxation in VASP (12 atoms): 990 s on 16 vCPUs (AMD EPYC).", "r²SCAN+rVV10 relaxation under constant forces in VASP, 5 runs (47 atoms): 1,112 to 2,460 s each on 32 vCPUs (AMD EPYC, Intel Xeon).", "r²SCAN+rVV10 levels on a fine mesh in VASP (47 atoms): 1,664 s on 32 vCPUs (AMD EPYC).", "PBEsol relaxation under constant forces in VASP, 3 runs (47 atoms): 451 to 1,263 s each on 32 vCPUs (AMD EPYC, Intel Xeon).", "PBEsol levels on a fine mesh in VASP, 3 runs (47 atoms): 482 to 537 s each on 32 vCPUs (AMD EPYC, Intel Xeon).", "LDA relaxation in VASP, 2 runs (47 atoms): 941 to 993 s each on 32 vCPUs (AMD EPYC).", "LDA forces on displaced atoms in VASP, 7 runs (47 atoms): 435 to 1,686 s each on 32 vCPUs (AMD EPYC).", "LDA relaxation in VASP (12 atoms): 499 s on 16 vCPUs (AMD EPYC).", "LDA permittivity and Born charges by perturbation theory in VASP (47 atoms): 3,341 s on 32 vCPUs (AMD EPYC).", "LDA relaxation under constant forces in VASP, 2 runs (47 atoms): 857 to 899 s each on 32 vCPUs (AMD EPYC, Intel Xeon).", "LDA levels on a fine mesh in VASP (47 atoms): 738 s on 32 vCPUs (AMD EPYC).", "HSE06 single point in VASP, 2 runs (47 atoms): 1,479 to 1,633 s each on 32 vCPUs (AMD EPYC).", "dielectric-dependent hybrid single point in VASP (47 atoms): 1,455 s on 32 vCPUs (AMD EPYC)."]}